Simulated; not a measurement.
{"formula": "BiSiSe3", "space_group": "R-3", "property": "orbital make-up of the electronic states", "method": {"name": "r²SCAN+rVV10, with Löwdin's projections of the states", "program": "our DFT code", "known_error": "In our tests on 61 crystals, our DFT code and VASP agreed within 0.05 eV on a centre and 1 point on a share nine times in ten, but another choice of orbitals often changes a share by 10 to 60% of itself, and typically moves a centre by 0.1 eV, or by 0.3 for an early metal's d and 0.7 for a metal's p."}, "notes": ["Our DFT code projects the states on free atoms' orbitals, made orthogonal by Löwdin's method, and our own script averages over energy, so counts and shares are approximate.", "A shell's centre is the mean energy of the middle 80% of its filled states, over all its element's atoms, and its marks are the means around their 10% and 90% points. Its count includes its share of the bonds, so a formally empty shell has one too.", "Energies are from the valence-band top, and states are counted down to −17 eV. A shell may have gaps between its marks, so its centre is a mean and needn't be a level. Weight in a distant band can pull a mark far out, and the centre too.", "The shares of the highest filled and the lowest empty state are means over any states that are degenerate with them. Those within 0.3 eV can differ, since a flatter band nearby can outweigh that state.", "The rest of the states lies in shells that aren't named, such as most elements' outer s, or in no orbital, as between the atoms.", "These states are calculated without spin–orbit coupling, which would split Bi 6p and Se 4p, and could mix or swap the make-up of the band edges.", "The remaining notes are on the crystal's structure and ground state.", "The ground state's two gaps alone don't show whether spin–orbit coupling has inverted the bands.", "Without spin–orbit coupling, the gap in r²SCAN+rVV10 of a compound of Pb, Bi or Po can be far wider than the real one, as it is in PbTe and Bi₂Te₃.", "With spin–orbit coupling a gap in r²SCAN+rVV10 is usually too narrow, unless the bands are inverted, so it needn't be nearer the real one than the gap without."], "structure": {"cell": {"a": 6.797, "c": 20.546}, "sites": [["Bi", "6c", 0, 0, 0.167], ["Si", "6c", 0, 0, 0.4442], ["Se", "18f", 0.0017, 0.3206, 0.5908]], "relaxed_in": "r²SCAN+rVV10", "starting_structure": "a guess, made by putting other elements into another crystal's structure, and relaxing or resizing it with learned potentials"}, "values": {"filled_shells": {"Bi 6s": {"electrons_per_atom": 2.0, "centre_eV": -10.72, "lower_mark_eV": -13.9, "upper_mark_eV": -4.1}, "Bi 6p": {"electrons_per_atom": 2.3, "centre_eV": null, "lower_mark_eV": null, "upper_mark_eV": -2.3}, "Si 3p": {"electrons_per_atom": 2.4, "centre_eV": null, "lower_mark_eV": null, "upper_mark_eV": -2.4}, "Se 4p": {"electrons_per_atom": 4.5, "centre_eV": -2.92, "lower_mark_eV": -5.9, "upper_mark_eV": -1.1}}, "shares_within_0.3_eV_of_the_valence_band_top_percent": {"Se 4p": 78, "Bi 6s": 7, "Si 3p": 3, "Bi 6p": 2, "the rest": 9}, "shares_within_0.3_eV_of_the_conduction_band_bottom_percent": {"Bi 6p": 42, "Se 4p": 30, "Si 3p": 10, "the rest": 18}, "shares_of_the_highest_filled_state_percent": {"Se 4p": 80, "Bi 6s": 6, "Si 3p": 2, "the rest": 12}, "shares_of_the_lowest_empty_state_percent": {"Bi 6p": 53, "Si 3p": 8, "Se 4p": 8, "the rest": 31}}, "ground_state": {"method": "r²SCAN+rVV10", "program": "our DFT code", "energy_above_hull_meV_per_atom": 0, "magnetic_order": "none"}, "notes_on_the_results": {"notes": ["Part of Bi 6p lies far down, among the s bands, which pull its lower mark down to −10.7 eV, and can pull its centre too, which comes out at −4.18 eV, so neither is given as a value.", "Part of Si 3p lies far down, among the s bands, which pull its lower mark down to −13.6 eV, and can pull its centre too, which comes out at −5.84 eV, so neither is given as a value."]}, "run_times": {"this_property": ["Our DFT code, r²SCAN+rVV10 single point with density of states (10 atoms, 5×5×5 k-mesh, 10×10×10 k-mesh for the density of states): 28 s on 16 vCPUs (Intel Xeon)."]}}